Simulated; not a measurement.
{"what": "Modifying a surface, as before an etch: 2 N replaced by 3 O, on bare GaN(10-10)", "coverage": "1 exchange in the cell, which is 1.0 per nm², or 1/6 for each (1×1) cell of the unreconstructed face", "series": "The coverage changes, through 1, 2, 3, 4 and 6 in the cell.", "method": "Plane-wave PAW DFT in our DFT code, with a smooth cutoff centred on 570 eV, a Γ-centred 2×2 mesh, a dipole correction, and Gaussian smearing of 0.02 eV, extrapolated to zero. Slabs and gases were relaxed in r²SCAN+rVV10. RPBE, rev-vdW-DF2 and HSE06 are single points on the r²SCAN+rVV10 structures and lattice, and of those only rev-vdW-DF2 has dispersion. The cell keeps the untreated lattice, so a modified layer can be strained. Energies have no zero-point, thermal or spin–orbit terms, and none is a barrier. Each slab's energy had a search for lower electronic states, spin-polarised ones included (a lighter one in HSE06). Each gas is the lowest of a few shapes, in each functional's own lowest spin, which needn't be the measured ground state.", "starting_surface": "Ga₄₈N₄₈, over 98.6 Å². The slab was cut from the bulk crystal, with 4 bilayers and a bare, relaxed back. The lowest 2 are held.", "search": "Basin hopping with short anneals, on the learned potentials PET-MAD-XS and PET-MAD-S (1.6), which have no spin, tried 5,795 structures, with the added atoms on the surface, in its bonds and beneath it. The lowest structures on like materials were also tried here, first on a learned potential. The surface's own atoms could move, but none was added or lost beyond the exchange, which fixes only the net composition. A structure didn't count if a molecule had come off, if two like added atoms had bonded, if one lay among the held atoms, or if it stood over 6 Å above the starting top. DFT calculated 16 of them and relaxed 2, with PET-MAD-S choosing the optimiser's steps. The lowest in this cell needn't be the real surface's form, nor one that it can reach.", "known_errors": "This surface's values haven't been checked against measurements. On elemental metals, r²SCAN+rVV10 overbound 14 measured adatoms by a mean 12% of their bonds (0.41 eV), and RPBE erred by 5%. Against nine measured enthalpies of reactions among main-group gases, the bare electronic energies were off by a mean 2% (0.16 eV) in r²SCAN+rVV10, 8% in RPBE, 5% in rev-vdW-DF2 and 2% in HSE06. Against four of tungsten's fluorides, which also lack spin–orbit coupling, r²SCAN+rVV10 overbound by a mean 7% (0.9 eV). Removal energies haven't been checked against measurements, and aren't etch rates. They can jump by several eV between coverages, with how well the hole heals. Of about 1,600 whose remaining atoms another calculation also reached, a fifth were over 10% lower with the rest in its lowest known form. RPBE's removal energies can be far below the others'. In one test each on Si, TiN and HfO₂, relaxing the slabs in RPBE at its own volume raised them by 1, 5 and 19% (up to 0.65 eV), which closed under a fifth of that difference. A second search, twice as hard and from another seed, ended over 0.05 eV a cell above or below the first in 3 of 78 plain overlayers, and in 33 of 76 rebuilt layers. Those 33 differed by a median 3% of the mean reaction energy (0.04 eV), and four by over 10%. On the same structures and one k-point, VASP differed from our DFT code by a mean 0.7% in both 173 reaction energies (0.01 eV) and 100 removal energies (0.03 eV).", "lowest_structure_in_r²SCAN+rVV10": "The added atoms lie on the surface, and break none of its back bonds.", "reaction_energies_eV (negative is downhill)": [{"reaction": "2 N(surface) + 3 H₂O(g) → 3 O(surface) + 2 NH₃(g)", "mean_from_the_starting_surface": {"r²SCAN+rVV10": -3.16, "RPBE": -2.7, "rev-vdW-DF2": -2.91, "HSE06": -2.8}, "methods_on_its_sign": "they agree"}, {"reaction": "2 N(surface) + 3/2 O₂(g) → 3 O(surface) + N₂(g)", "mean_from_the_starting_surface": {"r²SCAN+rVV10": -8.63, "RPBE": -8.17, "rev-vdW-DF2": -8.5, "HSE06": -8.43}, "methods_on_its_sign": "they agree"}], "the_modified_layer": {"about": "All in r²SCAN+rVV10, as means over each group. For the surface's own atoms, two numbers are the values before and after the modification. Bonds are judged by distance. A back bond joins two of the starting surface's atoms, other than H and terminal groups, and counts as broken once it's 25% longer or another atom has gone into it. ICOHP (more negative for a stronger covalent bond, and not a bond energy) and the bond order ICOBI come from our DFT code's own, still provisional projection, and compare only between bonds of the same elements. Bader's charges are left out where their basins are in doubt. Löwdin's depend on the projection, and show only trends.", "added_atoms": [{"atoms": "2 O, bonded to 3 Ga", "height_over_those_Å": 0.38, "Bader_charge_e": -1.33, "Löwdin_charge_e": -0.71, "O–Ga": {"length_Å": 1.898, "range_Å": [1.86, 1.94], "ICOHP_eV": -5.5, "ICOBI": 0.58}}, {"atoms": "1 O, bonded to 2 Ga", "height_over_those_Å": 1.28, "Bader_charge_e": -1.21, "Löwdin_charge_e": -0.74, "O–Ga": {"length_Å": 1.859, "ICOHP_eV": -6.59, "ICOBI": 0.79}}], "lowest_and_highest_added_atom_over_the_starting_top_Å": [-0.19, 1.38], "mean_distance_to_the_nearest_like_added_atom_Å": {"O": 2.92}, "the_surface's_atoms": [{"atoms": "2 Ga, bonded to 1 O of the added atoms", "rise_Å": -0.07, "Bader_charge_e": [1.68, 1.74], "change_of_Löwdin_charge_e": 0.06, "back_bonds_an_atom": {"before": 4.0, "kept": 3.0, "lost_in_the_exchange": 1.0}, "kept_back_bonds": {"to": "N", "length_Å": [1.952, 1.926], "ICOHP_eV": [-5.54, -5.88], "ICOBI": [0.639, 0.682]}}, {"atoms": "3 Ga, bonded to 2 O of the added atoms", "rise_Å": 0.18, "Bader_charge_e": [1.6, 1.78], "change_of_Löwdin_charge_e": 0.12, "back_bonds_an_atom": {"before": 3.3, "kept": 2.0, "lost_in_the_exchange": 1.3}, "kept_back_bonds": {"to": "N", "length_Å": [1.926, 1.959], "ICOHP_eV": [-5.74, -5.31], "ICOBI": [0.687, 0.633]}}], "broken_back_bonds_in_the_cell": 0}, "levels_eV": {"about": "The edges are the highest filled and lowest empty levels on the mesh, from the vacuum over the top face. The whole slab's are often states of its untreated back, so the upper half's take only levels with a third or more of their weight above about the starting slab's middle, and can jump by 1 eV or more as a level crosses that share. They are a thin slab's, which may be surface states, and aren't the bulk's ionisation energy or electron affinity.", "edges": {"r²SCAN+rVV10": {"before": {"whole_slab": [-5.87, -3.91], "upper_half": [-5.87, -3.91]}, "after": {"whole_slab": [-6.22, -4.4], "upper_half": [-6.22, -4.4]}}, "HSE06": {"before": {"whole_slab": [-6.27, -3.46], "upper_half": [-6.27, -3.46]}, "after": {"whole_slab": [-6.76, -3.99], "upper_half": [-6.76, -3.99]}}}, "rise_of_the_vacuum_level_over_the_held_atoms'_potential": {"r²SCAN+rVV10": 0.48, "RPBE": 0.48, "rev-vdW-DF2": 0.46, "HSE06": 0.53}}, "other_structures": {"others_that_r²SCAN+rVV10_relaxed_to_within_0.01_to_0.2_eV_a_cell": 0, "some_with_other_sites_or_bonds (which needn't be the next lowest)": [{"r²SCAN+rVV10_energy_above_this_one_eV_a_cell": 0.38, "added_atoms": "1 O bonded to 2 Ga; 1 O bonded to 3 Ga; 1 O bonded to 4 Ga, with at least one of those over 0.6 Å above it. Broken bonds of the surface's own: 0."}]}, "structure": {"about": "Relaxed in r²SCAN+rVV10, in Cartesian Å, and without its 48 deepest atoms.", "cell": [[10.845, 0.0, 0.0], [-4.937, 9.095, 0.0], [0.0, 0.0, 29.0]], "added": ["O 1.55 3.80 12.51", "O -0.73 4.72 10.94", "O 2.02 6.22 10.94"], "others": ["Ga 2.74 4.44 11.23", "Ga 0.37 3.15 11.23", "N 4.80 7.77 11.14", "N 7.30 3.24 11.14", "N 1.72 0.20 11.11", "N 4.48 1.70 11.11", "Ga 8.18 1.66 10.93", "Ga 5.64 6.17 10.93", "Ga -2.38 7.72 10.88", "Ga 5.35 0.14 10.88", "N -0.85 1.79 10.39", "N 4.55 4.72 10.39", "Ga 5.57 3.04 10.38", "Ga 0.00 0.02 10.38", "N 7.15 0.17 10.28", "N 7.45 6.22 10.28", "Ga 2.79 1.52 10.28", "Ga 8.36 4.51 10.27", "Ga 3.16 7.57 10.27", "N -0.58 7.73 10.26", "Ga 0.33 6.05 10.18", "N 1.88 3.19 10.02", "Ga -1.19 2.30 8.43", "Ga 4.30 5.28 8.43", "N 5.88 2.50 8.43", "N 6.20 8.56 8.43", "N -2.16 3.99 8.40", "N 3.41 7.02 8.40", "Ga 6.82 0.80 8.37", "Ga 7.11 6.85 8.37", "N 3.10 0.94 8.37", "N 0.62 5.51 8.35", "Ga -0.92 8.35 8.33", "Ga 1.56 3.79 8.29", "N 6.02 5.50 7.52", "N 8.53 0.98 7.52", "Ga 6.97 3.79 7.51", "Ga 4.52 8.34 7.51", "Ga 1.39 0.76 7.51", "Ga 4.19 2.28 7.51", "N 0.80 8.55 7.49", "N -2.02 7.01 7.49", "Ga -1.09 5.30 7.49", "Ga 1.73 6.83 7.49", "N 0.45 2.46 7.45", "N 3.28 3.99 7.45"]}, "run_times": ["r²SCAN+rVV10 relaxation of the starting surface in our DFT code, with other functionals' single points (96 atoms): 776 s on 16 vCPUs (AMD EPYC).", "r²SCAN+rVV10 relaxations of a gas in our DFT code, with other functionals' single points, 4 runs (2 to 4 atoms): 56 to 800 s each on 8 vCPUs (AMD EPYC).", "relaxations with the treatment undone, on the learned potential PET-MAD-S (1.6): 113 s on 16 vCPUs (AMD EPYC).", "HSE06 single points in our DFT code, from r²SCAN+rVV10's states, 2 runs (96 to 97 atoms): 29 to 33 s each on one H100.", "basin hopping on the learned potentials PET-MAD-XS and PET-MAD-S (1.6), 2 runs (97 atoms): 713 to 829 s each on 16 vCPUs (AMD EPYC, Intel Xeon).", "r²SCAN+rVV10 relaxations of a coverage's candidates in our DFT code, with other functionals' single points (97 atoms): 961 s on 16 vCPUs (AMD EPYC).", "relaxations with a learned potential, and not DFT (97 atoms): 1 s on one shared H100."]}